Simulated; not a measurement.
{"formula": "SnCl2F2", "space_group": "P-1", "property": "orbital make-up of the electronic states", "method": {"name": "r²SCAN+rVV10, with Löwdin's projections of the states", "program": "our DFT code", "known_error": "In our tests on 61 crystals, our DFT code and VASP agreed within 0.05 eV on a centre and 1 point on a share nine times in ten, but another choice of orbitals often changes a share by 10 to 60% of itself, and typically moves a centre by 0.1 eV, or by 0.3 for an early metal's d and 0.7 for a metal's p."}, "notes": ["Our DFT code projects the states on free atoms' orbitals, made orthogonal by Löwdin's method, and our own script averages over energy, so counts and shares are approximate.", "A shell's centre is the mean energy of the middle 80% of its filled states, over all its element's atoms, and its marks are the means around their 10% and 90% points. Its count includes its share of the bonds, so a formally empty shell has one too.", "What a shell has below the lowest energy that is counted, as in the 2s bands of N, O and F, is left out, so its count can be short.", "Energies are from the valence-band top, and states are counted down to −12 eV, or −17 for Sn 5s. A shell may have gaps between its marks, so its centre is a mean and needn't be a level. Weight in a distant band can pull a mark far out, and the centre too.", "The shares of the highest filled and the lowest empty state are means over any states that are degenerate with them. Those within 0.3 eV can differ, since a flatter band nearby can outweigh that state.", "The rest of the states lies in shells that aren't named, such as most elements' outer s, or in no orbital, as between the atoms.", "These states are calculated without spin–orbit coupling, which would split Sn 5p.", "The remaining notes are on the crystal's structure and ground state.", "The gap of a halide in r²SCAN+rVV10 is typically 25 to 35% too narrow, by our tests."], "structure": {"cell": {"a": 5.14, "b": 5.654, "c": 8.382, "alpha": 105.49, "beta": 103.62, "gamma": 99.46}, "sites": [["Sn", "2i", 0.1819, 0.4262, 0.3573], ["Cl", "2i", 0.1317, 0.9439, 0.8158], ["Cl", "2i", 0.3227, 0.6077, 0.1682], ["F", "2i", 0.0837, 0.3566, 0.5748], ["F", "2i", 0.5166, 0.2837, 0.4356]], "relaxed_in": "r²SCAN+rVV10", "starting_structure": "a calculated one from the Alexandria database"}, "values": {"filled_shells": {"Sn 5s": {"electrons_per_atom": 0.8, "centre_eV": -7.81, "lower_mark_eV": -14.0, "upper_mark_eV": -3.7}, "Sn 5p": {"electrons_per_atom": 0.9, "centre_eV": -4.02, "lower_mark_eV": -5.9, "upper_mark_eV": -1.1}, "Cl 3p": {"electrons_per_atom": 5.3, "centre_eV": -1.16, "lower_mark_eV": -3.3, "upper_mark_eV": -0.3}, "F 2p": {"electrons_per_atom": 5.6, "centre_eV": -4.26, "lower_mark_eV": -6.5, "upper_mark_eV": -3.0}}, "shares_within_0.3_eV_of_the_valence_band_top_percent": {"Cl 3p": 97, "F 2p": 1, "Sn 5p": 1, "the rest": 1}, "shares_within_0.3_eV_of_the_conduction_band_bottom_percent": {"Sn 5s": 51, "Cl 3p": 30, "F 2p": 10, "Sn 5p": 1, "the rest": 8}, "shares_of_the_highest_filled_state_percent": {"Cl 3p": 98, "F 2p": 1, "the rest": 1}, "shares_of_the_lowest_empty_state_percent": {"Sn 5s": 53, "Cl 3p": 28, "F 2p": 9, "the rest": 9}}, "ground_state": {"method": "r²SCAN+rVV10", "program": "our DFT code", "energy_above_hull_meV_per_atom": 37, "magnetic_order": "none"}, "notes_on_the_results": {"notes": ["The remaining notes are on the crystal's structure and ground state.", "The crystal lies 37 meV per atom above another structure of this formula, one from our own calculations in space group C2/m."]}, "run_times": {"this_property": ["Our DFT code, r²SCAN+rVV10 single point with density of states (10 atoms, 100 k-points, 924-point k-mesh for the density of states): 22 s on 16 vCPUs (AMD EPYC)."]}}